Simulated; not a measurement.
{"formula": "Na2HPO3·5H2O", "space_group": "Pmn2_1", "property": "band gap under pressure", "method": {"name": "r²SCAN+rVV10, from cells of slightly less and more volume with the shape and atoms relaxed, at 0 K", "program": "dft", "known_error": "In our tests of r²SCAN on nine mostly stiff crystals without moments, the gap's dE/d ln V was on average 1.0 eV from the measured one and its dE/dP 7 meV per GPa, though a soft crystal's error per GPa can be many times that."}, "notes": ["Its molecules, chains or layers are only weakly bound to one another, so the modulus, and any slope per GPa, is rough.", "The remaining notes are on the crystal's structure and ground state.", "The gap in r²SCAN+rVV10 is typically 20 to 30% too narrow, by our tests."], "values": {"gap_slope_with_pressure_meV_per_GPa": 178, "gap_slope_with_log_volume_eV": -5.71, "least_direct_gap_slope_with_log_volume_eV": -5.5, "hydrostatic_bulk_modulus_GPa": 32.2}, "structure": {"cell": {"a": 7.061, "b": 6.401, "c": 8.981}, "sites": [["Na", "2a", 0, 0.0076, 0], ["Na", "2a", 0, 0.963, 0.424], ["H", "2a", 0, 0.3972, 0.4972], ["H", "4b", 0.1113, 0.6841, 0.1935], ["H", "4b", 0.1673, 0.9453, 0.7569], ["H", "4b", 0.2169, 0.3454, 0.8977], ["H", "4b", 0.208, 0.7137, 0.7969], ["H", "4b", 0.2517, 0.3651, 0.0683], ["P", "2a", 0, 0.3527, 0.6512], ["O", "2a", 0, 0.1162, 0.6669], ["O", "2a", 0, 0.776, 0.192], ["O", "4b", 0.1796, 0.4557, 0.7141], ["O", "4b", 0.2304, 0.8565, 0.8307], ["O", "4b", 0.2371, 0.2631, 0.9882]], "relaxed_in": "r²SCAN+rVV10", "starting_structure": "a measured one from the Crystallography Open Database"}, "ground_state": {"method": "r²SCAN+rVV10", "program": "dft", "energy_above_hull_meV_per_atom": 10, "band_gap_eV": 5.94, "magnetic_order": "none"}, "notes_on_the_results": {"notes": ["With 2% less and more volume (steps of 0.02 in ln V), and the shape and atoms relaxed, the pressure changes by +0.68 and −0.61 GPa, which is a bulk modulus of 32.2 GPa. Each 1% of volume changes a by 0.34%, b by 0.15% and c by 0.52%.", "The r²SCAN+rVV10 gap changes by +115 meV when squeezed and by −114 meV when stretched, so dE/d ln V is −5.71 eV and dE/dP is 177.5 meV per GPa.", "The least direct gap changes by +110 meV when squeezed and by −110 meV when stretched, so its dE/d ln V is −5.50 eV and its dE/dP is 170.9 meV per GPa.", "The remaining notes are on the crystal's structure and ground state.", "Its volume ends 5% smaller than in the measured structure from which it began. The calculation leaves out thermal and zero-point expansion."]}, "run_times": {"this_property": ["r²SCAN+rVV10 relaxation in a fixed cell, 6 runs (44 atoms, 96 k-points): from 22 s (1 step) to 52 s (7 steps) on 16 vCPUs (AMD EPYC), summing to 3.6 min.", "r²SCAN+rVV10 single point with band energies, 3 runs (44 atoms, 24 k-points): from 12 s (bands at 28 k-points) to 15 s (bands at 30 k-points) on 16 vCPUs (AMD EPYC), summing to 40 s.", "Together these used 68 vCPU-minutes."]}}